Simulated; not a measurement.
{"formula": "Pd8Ga2Sb", "space_group": "C2/m", "property": "Bader charges", "method": {"name": "r²SCAN, with Bader's analysis of the density", "program": "our DFT code", "known_error": "In our tests on over 100 crystals, our DFT code's and VASP's mean charges of an element differed by 0.01 e in the median, and by about 0.3 e at most, in perchlorates, where our DFT code's match a calculation with all the electrons."}, "notes": ["Sites are numbered by element in the order of the structure's list, and are given only where an element's atoms differ by 0.05 e or more.", "A Bader charge is not an oxidation state: in a salt it's usually smaller, and in an alloy it also counts how the atoms share the space.", "Our own script averages the atoms' charges, and gives any maximum of the density on a bond between two like atoms of a non-metal or metalloid to those atoms.", "Electrons between the atoms, as in an electride, count as an atom's unless the density has a maximum there.", "The values leave out spin–orbit coupling."], "values": {"mean_charges_e": {"Pd": -0.25, "Ga": 0.68, "Sb": 0.61}, "charges_of_unlike_sites_e": {"Pd1": -0.23, "Pd2": -0.29, "Pd3": -0.24, "Pd4": -0.23}, "mean_basin_volumes_Å3": {"Pd": 16.3, "Ga": 11.3, "Sb": 17.4}}, "structure": {"cell": {"a": 14.278, "b": 4.08, "c": 6.213, "beta": 109.51}, "sites": [["Pd", "4i", 0.0977, 0, 0.4687], ["Pd", "4i", 0.1741, 0, 0.9405], ["Pd", "4i", 0.3194, 0, 0.7333], ["Pd", "4i", 0.4678, 0, 0.2491], ["Ga", "4i", 0.3034, 0, 0.323], ["Sb", "2a", 0, 0, 0]], "relaxed_in": "r²SCAN", "starting_structure": "a calculated one from the Alexandria database"}, "ground_state": {"method": "r²SCAN", "program": "our DFT code", "energy_above_hull_meV_per_atom": 26, "magnetic_order": "none"}, "run_times": {"this_property": ["Our DFT code, r²SCAN single point with Bader charges (11 atoms, 560 k-points): 21 s on 16 vCPUs (AMD EPYC)."]}}